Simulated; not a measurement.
{"formula": "ErB2C2", "space_group": "P4/mbm", "property": "plasma frequency and Fermi velocity", "method": {"name": "r²SCAN", "program": "Our DFT code and BoltzTraP2 26.3.1", "known_error": "In our tests on 28 metals, its plasma frequencies missed the measured ones by 13% in the median and were mostly too high, most of all in the magnets Fe and FeSn, at 1.7 and 2.6 times the measured."}, "notes": ["BoltzTraP2 interpolated the bands from 210 irreducible k-points. The sums over the Fermi surface are at 300 K, without spin–orbit coupling. The plasma frequency is Drude's, unscreened. All electrons are taken to have one mean free path λ, which isn't calculated. Correlations that make electrons heavier are left out.", "The remaining notes are on the crystal's structure and ground state.", "Er is calculated as trivalent, with its 4f electrons held in the core, so their moment and levels are left out. Its PAW file is pslibrary's, regenerated with an added f projector that was set by agreement with VASP."], "structure": {"cell": {"a": 5.317, "c": 3.503}, "sites": [["Er", "2a", 0, 0, 0], ["B", "4h", 0.136, 0.636, 0.5], ["C", "4h", 0.3375, 0.8375, 0.5]], "relaxed_in": "r²SCAN", "starting_structure": "a measured one from the Crystallography Open Database"}, "values": {"plasma_frequency_eV": 5.28, "rms_fermi_velocity_1e5_m_per_s": 7.84, "resistivity_times_mean_free_path_1e-16_ohm_m2": 15.1, "lowest_plasma_frequency_eV": 5.15, "highest_plasma_frequency_eV": 5.34, "resistivity_times_mean_free_path_along_best_axis_1e-16_ohm_m2": 14.2, "resistivity_times_mean_free_path_along_worst_axis_1e-16_ohm_m2": 15.5}, "ground_state": {"method": "r²SCAN", "program": "our DFT code", "energy_above_hull_meV_per_atom": 0, "magnetic_order_without_4f_moments": "none"}, "notes_on_the_results": {"notes": ["The plasma frequency is 5.34 eV in the ab plane and 5.15 along c, with a root mean square of 5.28. On their own k-mesh, these sums have 0.17 states per eV and atom at the Fermi level.", "The resistivity times λ is 15.5 × 10⁻¹⁶ Ω m² in the ab plane and 14.2 along c, with a harmonic mean of 15.1."]}, "run_times": {"this_property": ["Our DFT code, r²SCAN single point with band energies (10 atoms, 432 k-points, bands at 90 k-points): 12 s on 4 vCPUs (AMD EPYC).", "Our DFT code, r²SCAN single point with band energies, 2 runs (10 atoms, 432 k-points): 7 s (bands at 210 k-points) and 10 s (bands at 320 k-points) on 16 vCPUs (AMD EPYC).", "BoltzTraP2, band interpolation and Boltzmann transport, 2 runs (10 atoms, 2 bands): 6 s (90 irreducible k-points) and 7 s (210 irreducible k-points) on 4 vCPUs (AMD EPYC).", "Together these used 6.2 vCPU-minutes."]}}